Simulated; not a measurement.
{"fragment": "CH3CH", "formula": "C2H4", "face": "ScSi(010)", "about": "Part of a network of reactions for the thermal atomic layer deposition of ScSi on itself. The slab was cut from the crystal at rev-vdW-DF2's lattice (a = 3.975, b = 9.870, c = 3.658 Å), and is 7.6 Å thick, with its lowest 50% of atoms held and Sc and Si outermost. In rev-vdW-DF2 it had the lowest surface energy of 26 endings of 9 low-index faces that aren't polar, each in its smallest cell, at chemical potentials midway between those of the film's equilibria with its two neighbouring solids. In rev-vdW-DF2's tests of this slab with Cl, CO and an adatom, a finer k-mesh than the energies' moved an energy of adsorption by up to 0.01 eV (0.6%), a wider cell (where the site was the same) by 0.007 eV (0.3%), and more held layers by 0.02 eV (1.1%), where the percentages are of those energies' mean size. Its low work function can bring the program's warning of density in the vacuum, but 7.5 Å more vacuum moved the energies of HN(CH₃)₂, CH₃ and Br by at most 0.001 eV (0.1% of their binding).", "method": "Plane-wave PAW DFT. rev-vdW-DF2 made the structures and vibrations, from starts that learned potentials proposed, and r²SCAN+rVV10, optB88-vdW and RPBE are single points on those structures. optB88-vdW is close kin to rev-vdW-DF2, so their agreement shows little, and RPBE has no dispersion, so it binds large fragments too weakly. A star marks what is adsorbed. Each fragment is alone in its cell on a clean face, where a film that grows is crowded and rough. Energies are electronic, with no zero-point energy unless they say so. The slab is Sc32Si32, with its lowest 32 atoms held, in a cell of 1.16 nm² by 25 Å, with a dipole correction. Its k-mesh is 2×2 shifted for structures and 3×3 for energies, which are extrapolated from a Gaussian smearing of 0.2 eV. Each energy had a search for lower electronic states. rev-vdW-DF2's also tested for a magnet, and the other methods have spin only where it found one. Free molecules and solids were relaxed in rev-vdW-DF2 too, in cells and meshes of their own, and each method has one cutoff for them and the slab. Atoms count as bonded within 1.22 times the sum of their covalent radii plus 0.1 Å, and hollows of different stacking aren't told apart. Wavenumbers are with the slab held still, so by the reduced mass the stretch of a bond to one of its atoms is too low, by up to about half where that atom is much the lighter.", "search": "The learned potential PET-MAD relaxed 40 starts, which were made by docking it at random sites. It then tried 16 changes to the lowest. Another learned potential relaxed 96 more starts. DFT relaxed 5 of the proposed structures.", "known_errors": ["Against 9 binding energies of H, O and small molecules on Ru, Rh and Ir, derived from measurements, the mean absolute error was 0.33 eV (29% of the mean size) in rev-vdW-DF2, 0.49 (43%) in r²SCAN+rVV10, 0.33 (29%) in optB88-vdW and 0.29 (25%) in RPBE. In rev-vdW-DF2, all of them were too strong. RPBE's error is mostly that of NH₃ and two alkanes, which it binds too weakly or not at all. In rev-vdW-DF2, 7 differences between them of over 0.2 eV (0.61 on average) were 25% off, and 100% had the right sign. So rev-vdW-DF2 missed our pass mark (0.2 eV and 25%, with differences under 50% off and 85% right in sign). Trends between faces are barely tested. No measured case had a halogen, a precursor or a large ligand, or was on Mo or a compound.", "A random 75 early fragments were searched again, about three times as hard and from another seed. In rev-vdW-DF2 that found a state over 0.1 eV lower (3% of a mean formation energy) in 6 of them, by at most 0.8 eV. The larger ones among them had had about 50 to 65 starts on PET-MAD, where later ones have 112."], "formation_energy_eV": {"reaction": "2 CH4(g) → CH3CH* + 2 H2(g)", "rev-vdW-DF2": 1.92, "r²SCAN+rVV10": 2.12, "optB88-vdW": 1.88, "RPBE": 2.58, "range": "0.70 eV, 33% of their mean size (0.24 eV without RPBE)", "signs": "agree"}, "in_rev-vdW-DF2": {"bonded": "C to 2 Sc and 1 Si", "bonds_to_the_slab_Å": {"C1–Si(s)": [1.95], "C1–Sc(s)": [2.42, 2.43]}, "own_bonds_Å": {"C1–H2": 1.12, "C1–C3": 1.53, "C3–H4": 1.11, "C3–H5": 1.1, "C3–H6": 1.11}, "bader_charge_e": -1.3, "bader_charges_e": {"C1": -1.15, "H2": -0.07, "C3": 0.03, "H4": -0.06, "H5": -0.03, "H6": -0.03}, "work_function_eV": {"clean": 2.93, "with_it": 3.04}, "d_band_centre_of_the_bonded_atoms_when_clean_eV": 1.38, "largest_move_of_a_slab_atom_Å": 0.13, "wavenumbers_cm-1": "85 100 129 204 273 375 413 904 996 1003 1157 1337 1422 1443 2732 2851 2898 2911", "poses_and_their_eV_above_it_on_the_structures_mesh": [["C to 2 Sc and 1 Si", 0.0], ["C to 2 Sc; C to 1 Sc; H to 1 Sc", 0.01], ["C to 2 Sc and 1 Si", 0.02], ["C to 2 Sc and 1 Si", 0.05], ["C to 2 Sc and 1 Si; C to 1 Sc; H to 1 Sc", 0.13]], "structure_Å": "C1 0.00 0.00 1.30; H2 0.76 0.80 1.52; C3 -0.56 -0.61 2.59; H4 -1.32 -1.38 2.35; H5 -1.06 0.13 3.24; H6 0.20 -1.11 3.21; Si(s) -0.67 -0.73 -0.38; Sc(s) -0.83 1.92 0.08; Sc(s) 1.99 -0.67 0.08"}, "run_times": ["a search for a fragment's poses with the learned potential PET-MAD (70 atoms): 152 s on 16 vCPUs (AMD EPYC).", "relaxations with a learned potential, and not DFT (70 atoms): 13 s on one shared H100.", "rev-vdW-DF2 relaxation of a slab, 6 runs (64 to 70 atoms): 66 to 247 s each on 16 vCPUs (AMD EPYC, Intel Xeon).", "rev-vdW-DF2 single point on a slab, with a search for lower electronic states, 4 runs (64 to 70 atoms): 26 to 442 s each on 16 vCPUs (AMD EPYC, Intel Xeon).", "r²SCAN+rVV10 single point on a slab, with a search for lower electronic states, 2 runs (64 to 70 atoms): 99 to 171 s each on 16 vCPUs (AMD EPYC, Intel Xeon).", "optB88-vdW single point on a slab, with a search for lower electronic states, 2 runs (64 to 70 atoms): 34 to 84 s each on 16 vCPUs (AMD EPYC).", "RPBE single point on a slab, with a search for lower electronic states, 2 runs (64 to 70 atoms): 32 to 48 s each on 16 vCPUs (AMD EPYC, Intel Xeon).", "rev-vdW-DF2 force constants of an adsorbate by finite differences in the DFT code (70 atoms): 752 s on 16 vCPUs (Intel Xeon)."]}